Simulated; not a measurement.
{"formula": "K6CoSe4", "space_group": "P6_3mc", "property": "core-level binding energy in X-ray photoemission", "of": {"line": "K 2p3/2"}, "method": {"name": "HSE06 without the valence electrons' spin–orbit coupling, with a core electron taken out of one atom in a supercell of 44 atoms, and the valence electrons relaxed (ΔSCF)", "program": "dft", "known_error": "In our tests without moments, this calculation in HSE06 missed 25 measured lines of B to Ti by 0.45 eV on average, mostly on the low side."}, "notes": ["The spins were started in the crystal's antiferromagnetic order.", "Counted from the valence band's top, an energy tells as much of that top as of the atom's charge, and a spectrum that is counted from the Fermi level would lie higher.", "The sites of K are numbered as the structure lists them, and a value without a site is the mean over its atoms.", "The energies are the calculation's own, with no measured line to set their scale. In the supercell, the DFT code's search for a lower state of the electrons was off. Satellites, vibrations and surfaces are left out.", "The remaining notes are on the crystal's structure and ground state.", "Without a U, the gap in r²SCAN+rVV10 of a compound with moments on an open d shell can be several times too narrow.", "r²SCAN+rVV10 can choose the wrong magnetic order, or give one to a crystal that really has none."], "structure": {"cell": {"a": 10.106, "c": 7.803}, "sites": [["K", "6c", 0.147, 0.853, 0], ["K", "6c", 0.4736, 0.5264, 0.3174], ["Co", "2b", "1/3", "2/3", 0.7021], ["Se", "2b", "1/3", "2/3", 0.0201], ["Se", "6c", 0.198, 0.802, 0.6028]], "relaxed_in": "r²SCAN+rVV10", "starting_structure": "a calculated one from the Materials Project"}, "values": {"binding_energy_from_the_valence_band_top_eV": 291.34, "binding_energy_from_the_valence_band_top_by_site_eV": {"K1": 291.53, "K2": 291.15}, "counted_from": "the valence band's top"}, "ground_state": {"method": "r²SCAN+rVV10", "program": "dft", "energy_above_hull_meV_per_atom": 0, "magnetic_order": "antiferromagnetic"}, "notes_on_the_results": {"notes": ["The same calculation in plain r²SCAN gives a mean of 294.73 eV. Part of that difference is the core's own, and alike in all of the element's crystals.", "The hole leaves the supercell charged. The DFT code adds 0.41 eV for its periodic images, with the electrons' permittivity of 4.1 to 4.2 that it gives in PBEsol+U."]}, "run_times": {"this_property": ["HSE06 single point (22 atoms, 16 k-points, spin-polarised): 2.1 min on 16 vCPUs (AMD EPYC).", "PBEsol+U DFPT permittivity and Born charges with their ground state (22 atoms, 36 k-points, further k-points of its own for the field's response, spin-polarised): 2.4 min on 16 vCPUs (AMD EPYC).", "pydefect, image-charge correction: 2 s on 4 vCPUs (AMD EPYC).", "HSE06 ΔSCF core-level binding energy from a ground state and a core-hole run, 2 runs (44 atoms, 2×2×2 k-mesh, spin-polarised): 30 to 62 min each on 32 vCPUs.", "r²SCAN+rVV10 single point (22 atoms, 16 k-points, spin-polarised): 41 s on 4 vCPUs (AMD EPYC).", "r²SCAN single point (22 atoms, 16 k-points, spin-polarised): 34 s on 4 vCPUs (AMD EPYC).", "r²SCAN ΔSCF core-level binding energy from a ground state and a core-hole run, 2 runs (44 atoms, 2×2×2 k-mesh, spin-polarised): 2.8 to 3.1 min each on 16 vCPUs (AMD EPYC).", "Together these used 52 vCPU-hours."]}}